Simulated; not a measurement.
{"formula": "LaPt2Ga", "space_group": "P6_3/mmc", "property": "relaxed structure and formation energy", "method": {"name": "r²SCAN", "program": "our DFT code", "known_error": "On alloys and other crystals with few anions or none in our tests, it missed measured formation enthalpies by 0.05 eV per atom and volumes by 1.5% on average. Its competing phases and elements may have used any of our builds. Put on one zero, their energies agreed within 0.13 meV per atom in nine of ten, but about one magnetic run in fifty ended in another state."}, "notes": ["A learned potential took the relaxation's first steps, and DFT finished it. No distortion of lower symmetry was looked for, except any that an order of spins or orbitals brings, so the crystal may be unstable against one.", "The values with spin–orbit coupling rest on a further run, with no atom moved. All the others leave it out. In our tests on six compounds, our DFT code and VASP differed by 0.01 eV per atom on average in the coupling's effect on the formation energy.", "The hull is built from a list of measured and predicted phases of these elements, in the same method. Most of those were relaxed by a learned potential and then loosely by DFT, which in a few left the potential's cell as it was.", "In our tests the cohesive energies of 22 transition metals missed by 0.4 eV per atom on average, and a compound carries its elements' errors in proportion.", "The states at the Fermi level are averaged over about 0.1 eV.", "The formation energy is relative to double hcp La, fcc Pt and α-Ga."], "values": {"formation_energy_eV_per_atom": -1.074, "energy_above_hull_meV_per_atom": 47, "cohesive_energy_eV_per_atom": 5.61, "band_gap_eV": 0.0, "states_at_fermi_level_per_eV_per_atom": 0.43, "unenhanced_sommerfeld_coefficient_mJ_per_K2_per_mol_of_atoms": 1.01, "density_g_per_cm3": 11.97, "volume_Å3_per_atom": 20.76, "magnetic_order": "none", "formation_energy_with_spin_orbit_eV_per_atom": -1.041, "band_gap_with_spin_orbit_eV": 0.0, "states_at_fermi_level_with_spin_orbit_per_eV_per_atom": 0.43, "dimensions_of_bonding": 3, "is_polar": false, "nearest_neighbours_Å": {"Pt–Ga": 2.62, "La–Pt": 3.13}, "neighbours": {"La": "8 Pt (6 at 3.13 and 2 at 3.14 Å) and 6 Ga at 3.55 Å", "Pt": "3 Ga at 2.62 Å, 3 Pt at 2.86 Å and 4 La (3 at 3.13 and 1 at 3.14 Å)", "Ga": "6 Pt at 2.62 Å and 6 La at 3.55 Å [distorted icosahedron]"}, "lowest_mixture_of_other_formulas": [{"formula": "LaPt2Ga2", "space_group": "P4/nmm", "share_of_atoms": 0.486, "formation_energy_eV_per_atom": -1.074, "structure_is_by_analogy": true}, {"formula": "La7Pt16", "space_group": "I-42m", "share_of_atoms": 0.319, "formation_energy_eV_per_atom": -1.148, "structure_is_by_analogy": true}, {"formula": "La2Pt3Ga2", "space_group": "Cmcm", "share_of_atoms": 0.194, "formation_energy_eV_per_atom": -1.138, "structure_is_from": "Alexandria"}], "energy_above_that_mixture_meV_per_atom": 36}, "structure": {"cell": {"a": 4.394, "c": 9.935}, "sites": [["La", "2c", "1/3", "2/3", 0.25], ["Pt", "4f", "1/3", "2/3", 0.5661], ["Ga", "2a", 0, 0, 0]], "relaxed_in": "r²SCAN", "before_relaxation": {"source": "a calculated one from the Alexandria database", "space_group": "P6_3/mmc", "cell": {"a": 4.441, "c": 9.813}, "sites": [["La", "2c", "1/3", "2/3", 0.25], ["Pt", "4f", "1/3", "2/3", 0.5692], ["Ga", "2a", 0, 0, 0]]}}, "notes_on_the_results": {"notes": ["The crystal lies 47 meV per atom above another structure of this formula, one from Alexandria in space group Pnma. That structure has a formation energy of −1.121 eV per atom and 20.8 Å³ per atom, and is listed with 16 atoms in its primitive cell. On its own mesh of k-points, that structure's gap is zero in r²SCAN.", "No lower state came from starting with parallel or opposed spins."]}, "run_times": {"relaxation_and_ground_state": ["The learned potential PET-MAD, first guess at the structure, which DFT may not use (8 atoms): 10 s on 4 vCPUs (AMD EPYC).", "Our DFT code, r²SCAN single point, 7 runs (8 atoms): from 6 s (256 k-points, light settings) to 25 s (256 k-points, spin-polarised, light settings) on 4 vCPUs, summing to 1.7 min.", "Our DFT code, r²SCAN single point, 3 runs (16 atoms, 128 k-points, spin-polarised, light settings): 6 to 9 s each on 16 vCPUs (AMD EPYC), summing to 24 s.", "Our DFT code, r²SCAN relaxation (8 atoms, 324 k-points, 5 steps): 22 s on 4 vCPUs (Intel Xeon).", "Our DFT code, r²SCAN relaxation (8 atoms, 605 k-points, 4 steps): 8 s on 16 vCPUs (Intel Xeon).", "Our DFT code, r²SCAN single point with band energies (8 atoms, 324 k-points, bands at 128 k-points): 14 s on 4 vCPUs (AMD EPYC).", "Our DFT code, r²SCAN single point with density of states (8 atoms, 147 k-points, 1,176-point k-mesh for the density of states): 27 s on 4 vCPUs (Intel Xeon).", "Our DFT code, r²SCAN+SOC single point with density of states (8 atoms, 147 k-points, 1,176-point k-mesh for the density of states): 10 s on 16 vCPUs (AMD EPYC).", "Together these used 23 vCPU-minutes."]}}